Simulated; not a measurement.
{"formula": "Na2CrTi3(PO4)6", "space_group": "P1", "property": "Bader charges", "method": {"name": "r²SCAN+U (U = 1 eV on Cr and 1.4 eV on Ti), with Bader's analysis of the density", "program": "our DFT code", "known_error": "In our tests on over 100 crystals, our DFT code's and VASP's mean charges of an element differed by 0.01 e in the median, and by about 0.3 e at most, in perchlorates, where our DFT code's match a calculation with all the electrons."}, "notes": ["Sites are numbered by element in the order of the structure's list, and are given only where an element's atoms differ by 0.05 e or more.", "A Bader charge is not an oxidation state: in a salt it's usually smaller, and in an alloy it also counts how the atoms share the space.", "Our own script averages the atoms' charges, and gives any maximum of the density on a bond between two like atoms of a non-metal or metalloid to those atoms.", "The remaining notes are on the crystal's structure and ground state.", "r²SCAN+U can choose the wrong magnetic order, or give one to a crystal that really has none.", "With a U, an order of the d orbitals can distort a crystal far more than it really does."], "caution": "The crystal's structure or ground state is in some doubt; see the notes after the results.", "structure": {"cell": {"a": 8.496, "b": 8.501, "c": 8.718, "alpha": 119.07, "beta": 90.03, "gamma": 119.83}, "sites": [["Na", "1a", 0, 0, 0], ["Na", "1a", 0.499, 0.0023, 0.5021], ["Cr", "1a", 0.6438, 0.2913, 0.9327], ["Ti", "1a", 0.1445, 0.292, 0.4333], ["Ti", "1a", 0.3561, 0.716, 0.0687], ["Ti", "1a", 0.8576, 0.7146, 0.5685], ["P", "1a", 0.0332, 0.7874, 0.248], ["P", "1a", 0.2549, 0.7952, 0.7499], ["P", "1a", 0.4629, 0.4981, 0.2458], ["P", "1a", 0.5388, 0.5013, 0.7535], ["P", "1a", 0.7506, 0.2163, 0.2483], ["P", "1a", 0.96, 0.2175, 0.7527], ["O", "1a", 0.0044, 0.7961, 0.4248], ["O", "1a", 0.0609, 0.9874, 0.2632], ["O", "1a", 0.0819, 0.8084, 0.7414], ["O", "1a", 0.132, 0.4222, 0.9234], ["O", "1a", 0.2113, 0.5842, 0.5751], ["O", "1a", 0.2178, 0.7974, 0.2361], ["O", "1a", 0.2796, 0.3377, 0.2591], ["O", "1a", 0.2915, 0.7957, 0.9223], ["O", "1a", 0.3677, 0.3684, 0.5816], ["O", "1a", 0.4279, 0.9855, 0.7574], ["O", "1a", 0.4414, 0.6626, 0.2384], ["O", "1a", 0.4893, 0.3574, 0.0668], ["O", "1a", 0.5078, 0.6389, 0.928], ["O", "1a", 0.5571, 0.3346, 0.7615], ["O", "1a", 0.5778, 0.0228, 0.2397], ["O", "1a", 0.6321, 0.63, 0.4177], ["O", "1a", 0.7076, 0.2102, 0.0736], ["O", "1a", 0.7226, 0.6591, 0.7392], ["O", "1a", 0.7761, 0.2096, 0.7671], ["O", "1a", 0.7933, 0.424, 0.4244], ["O", "1a", 0.862, 0.5861, 0.0766], ["O", "1a", 0.9228, 0.2025, 0.2549], ["O", "1a", 0.9321, 0.0189, 0.7397], ["O", "1a", 0.9902, 0.2121, 0.5774]], "relaxed_in": "r²SCAN+U (U = 1 eV on Cr and 1.4 eV on Ti)", "starting_structure": "a calculated one from the Materials Project"}, "values": {"mean_charges_e": {"Na": 0.91, "Cr": 2.23, "Ti": 2.52, "P": 3.91, "O": -1.46}, "charges_of_unlike_sites_e": {"O1": -1.45, "O2": -1.48, "O3": -1.49, "O4": -1.47, "O5": -1.45, "O6": -1.48, "O7": -1.48, "O8": -1.46, "O9": -1.46, "O10": -1.47, "O11": -1.48, "O12": -1.4, "O13": -1.46, "O14": -1.44, "O15": -1.48, "O16": -1.46, "O17": -1.41, "O18": -1.49, "O19": -1.42, "O20": -1.46, "O21": -1.46, "O22": -1.49, "O23": -1.49, "O24": -1.46}, "mean_basin_volumes_Å3": {"Na": 9.2, "Cr": 6.8, "Ti": 6.7, "P": 2.8, "O": 16.0}}, "ground_state": {"method": "r²SCAN+U", "program": "our DFT code", "energy_above_hull_meV_per_atom": 11, "magnetic_order": "ferromagnetic", "kind_of_order_is_decided_in_this_method": false}, "notes_on_the_results": {"notes": ["The remaining notes are on the crystal's structure and ground state.", "The crystal's structure is within 0.1 Å of space group R3.", "The crystal's relaxation began in space group R3 with 36 atoms in the primitive cell, and didn't keep that symmetry.", "The magnetic order is undecided, since the lowest states are too close to rank with confidence. The spins lie 8.5 Å or more apart and hardly couple, so they would be paramagnetic at all but the lowest temperatures.", "In our tests on oxides of tetravalent or pentavalent Cr, so narrow a gap in r²SCAN with a U was typically a quarter of HSE06's. So it may be several times too narrow, though the only one that we could set against measurement was too wide."]}, "run_times": {"this_property": ["Our DFT code, r²SCAN+U single point with Bader charges (36 atoms, 120 k-points, spin-polarised): 3.1 min on 16 vCPUs (Intel Xeon)."]}}